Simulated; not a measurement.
{"formula": "Pt5Se4", "space_group": "P2_1/c", "property": "dilute substitutional solute", "of": {"solute": "Au"}, "method": {"name": "r²SCAN supercell, relaxed in a fixed cell and corrected for its strain", "program": "dft", "known_error": "In pure non-magnetic metals, plain r²SCAN missed 22 measured heats of solution by 0.13 eV on average and up to 0.5, 32 changes of volume by 0.6 Å³ and up to 3.8, with transition metals' the worst, and 18 bindings with a vacancy by 0.07 eV and up to 0.2, and all three heats at saturation were 0.3 to 0.7 eV too high; no compound was checked."}, "notes": ["One atom of Au took the place of one of Pt or Se in a supercell of 72 atoms that repeats every 11.4 Å, and the atoms were relaxed in the fixed cell. Each of five unlike sites was calculated.", "An element's sites are numbered in the order in which the structure lists them.", "The values leave out spin–orbit coupling."], "structure": {"cell": {"a": 6.622, "b": 4.648, "c": 11.21, "beta": 101.6}, "sites": [["Pt", "2a", 0, 0, 0], ["Pt", "4e", 0.2232, 0.1616, 0.673], ["Pt", "4e", 0.3315, 0.6684, 0.0023], ["Se", "4e", 0.0887, 0.135, 0.3622], ["Se", "4e", 0.4861, 0.5399, 0.3559]], "relaxed_in": "r²SCAN", "starting_structure": "a measured one from the Crystallography Open Database"}, "values": {"replaces": "Pt", "site": ["Pt", "2a", 0, 0, 0], "heat_of_solution_from_its_element_eV": 0.53, "chemical_potential_of_the_replaced_atom_for_that_heat_from_its_element_eV": -0.21, "heat_of_solution_at_saturation_eV": 0.53, "change_of_volume_Å3_per_solute_atom": 3.2}, "ground_state": {"method": "r²SCAN", "program": "dft", "energy_above_hull_meV_per_atom": 0, "magnetic_order": "none"}, "notes_on_the_results": {"notes": ["Its heat of solution on Pt1 is 0.53 eV, counted from fcc Au (space group Fm-3m). That is for the growth of the host that favours the solute most, with a chemical potential, counted from the element at 0 K, of −0.21 eV for Pt, in equilibrium with solid PtSe₂ from the Materials Project. The heat would be 0.62 eV on Pt3, 0.63 eV on Pt2, 0.90 eV on Se2 and 1.48 eV on Se1, in the growth that favours each. So those differences needn't be site preferences. The Au prefers the site of Pt1 to that of Se2 by 0.63 eV where the host is grown poorest in Pt, and the site of Pt1 to that of Se2 by 0.16 eV where it is poorest in Se. None of the compounds of Au that were calculated would form first in that growth, so the heat at saturation is the same. The higher the heat at saturation, the less dissolves.", "With the Au on Pt1, relaxing moves the nearest atoms: 2 Se by 0.08 Å outwards; 4 Pt by 0.02 Å outwards. The Au stays on the site, and as nearest neighbours has 2 Se at 2.52 Å and 4 Pt at 2.71 Å. By the cell's stress and the host's bulk modulus, each atom of Au would swell the crystal by 3.2 Å³, or 17% of a mean atom's volume. This state has no moments, and no run started with one on the solute.", "On Pt3 the Au would change the volume by +3.5 Å³, and has 3 Se at 2.53 to 2.60 Å and 3 Pt at 2.68 to 2.75 Å. On Pt2 it would change the volume by +4.7 Å³, and has 4 Se at 2.49 to 2.73 Å and 2 Pt at 2.68 to 2.71 Å. On Se2 it would change the volume by +1.2 Å³, and has 4 Pt at 2.60 to 2.65 Å. On Se1 it would change the volume by +2.7 Å³, and has 4 Pt at 2.61 to 2.67 Å and 1 Se at 3.09 Å.", "No site between the atoms was calculated. Each cell was relaxed again after the Au had been pushed 0.3 Å off its place, so that no symmetry could hold it. That gained no more than 0.02 eV. A lower form may still have been missed. Zero-point motion and the entropy of vibrations are left out."]}, "run_times": {"this_property": ["Choice of a supercell: 3 s on 16 vCPUs (AMD EPYC).", "r²SCAN single point (18 atoms, 500 k-points): 55 s on 16 vCPUs (AMD EPYC).", "r²SCAN single point, 12 runs: from 35 s (18 atoms, 500 k-points) to 8.0 min (72 atoms, 5×5×5 k-mesh) on 16 vCPUs, summing to 49 min.", "r²SCAN relaxation in a fixed cell, 15 runs (72 atoms, 16 k-points): from 67 s to 2.6 min (both of those: 5 steps) on 16 vCPUs, summing to 30 min.", "Together these used 21 vCPU-hours.", "Its runs, timed or not, include those on the perfect crystal, but not any shared ones behind its elements' energies and its competing phases."]}}